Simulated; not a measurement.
{"formula": "Mn2Pd6Sb", "space_group": "C2/m", "property": "electric field gradients and quadrupole couplings", "method": {"name": "r²SCAN", "program": "our DFT code", "known_error": "In our tests on 74 crystals, none a known magnet or with a U, 83 quadrupole couplings lay typically 10% from the measured ones, but small ones can be far off, and in four salts with nearly degenerate d orbitals Fe's Mössbauer splittings were mostly 1.6 to 3 times too large."}, "notes": ["The gradients are for atoms at rest. Vzz is the tensor's principal value of largest size. A coupling is the size of eQVzz/h, for the isotope's tabulated quadrupole moment Q (Stone, IAEA, INDC(NDS)-0833, 2021). A site's number counts its element's sites in the structure's order.", "Spin–orbit coupling is left out, which can move the gradients at and beside Sb. In our tests it moved some heavy elements' by next to nothing, and Bi's in Bi₂Se₃ by over half.", "The gradients are those of the magnetic state, whose order, uneven filling of the orbitals or slight distortion can give a site a gradient or an asymmetry that the structure's symmetry forbids. Where it makes a site's atoms differ, the largest is given. An NQR line leaves out the hyperfine field of that order, which would split it.", "The remaining notes are on the crystal's structure and ground state.", "r²SCAN can give a metal moments that are too large, or that the real one lacks, and can choose the wrong order."], "caution": "Some of these results are doubtful; see the notes after them.", "values": {"sites": {"Mn": {"Vzz_1e21_V_per_m2": -1.0, "asymmetry": 0.29, "isotope": "55Mn", "quadrupole_coupling_size_MHz": 7.94, "highest_NQR_line_MHz": 2.34}, "Pd1": {"Vzz_1e21_V_per_m2": 3.32, "asymmetry": 0.5, "isotope": "105Pd", "quadrupole_coupling_size_MHz": 53.0, "highest_NQR_line_MHz": 15.2}, "Pd2": {"Vzz_1e21_V_per_m2": 2.7, "asymmetry": 0.29, "isotope": "105Pd", "quadrupole_coupling_size_MHz": 43.0, "highest_NQR_line_MHz": 12.7}, "Pd3": {"Vzz_1e21_V_per_m2": 4.74, "asymmetry": 0.61, "isotope": "105Pd", "quadrupole_coupling_size_MHz": 75.7, "highest_NQR_line_MHz": 21.4}, "Sb": {"Vzz_1e21_V_per_m2": -4.26, "asymmetry": 0.87, "Vzz_axis": "at 22° to its shortest bond (to Pd)", "isotope": "121Sb", "quadrupole_coupling_size_MHz": 56.0, "highest_NQR_line_MHz": 15.1}}}, "structure": {"cell": {"a": 8.581, "b": 4.102, "c": 8.239, "beta": 104.6}, "sites": [["Mn", "4i", 0.313, 0, 0.7541], ["Pd", "4i", 0.0081, 0, 0.3303], ["Pd", "4i", 0.3378, 0, 0.4471], ["Pd", "4i", 0.3398, 0, 0.1053], ["Sb", "2a", 0, 0, 0]], "relaxed_in": "r²SCAN", "starting_structure": "a calculated one from the Alexandria database"}, "ground_state": {"method": "r²SCAN", "program": "our DFT code", "energy_above_hull_meV_per_atom": 72, "magnetic_order": "antiferromagnetic"}, "notes_on_the_results": {"notes": ["By Löwdin's projections, Sb's p orbital along the axis of Vzz holds 1.18 electrons, and the two across it 1.19 each on average. These counts move charge from anions to cations, so they compare only between sites with like neighbours, and to about 0.03 electron. In our tests an imbalance of under 0.2 electron followed the gradient poorly.", "The gradient at Pd1, Pd2 and Pd3 is what is left of large parts that cancel. In our repeats of gradients over 0.3 × 10²¹ V/m² that passed our other checks, our DFT code's and VASP's sizes differed by over a quarter at 3 of 36 sites of Pd and 12 of 55 of Pt.", "At Mn, Pd1, Pd2 and Pd3, a coarser mesh of k-points may change the gradient by up to a quarter, or by 0.04 × 10²¹ V/m² where it is small.", "Where the asymmetry is near 1, Vzz's sign and axis say little."]}, "run_times": {"this_property": ["Our DFT code, r²SCAN single point with electric field gradients, 2 runs (18 atoms, spin-polarised): 62 s (400 k-points) and 2.3 min (768 k-points) on 16 vCPUs (AMD EPYC).", "Our DFT code, r²SCAN single point (18 atoms, 392 k-points, spin-polarised): 82 s on 16 vCPUs (AMD EPYC).", "Together these used 76 vCPU-minutes."]}}